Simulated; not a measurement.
{"series": "Capture at the levels of C_O–Mg_Al in α-Al₂O₃", "what_changes": "the charge", "about": "These values are gathered from the members' own records, and the series may have further members that aren't given here. A pair of members is compared in the methods that have both. The methods disagree on it if two put it in opposite orders, each by more than any stated margin, and it's otherwise too close to tell if one is within that margin. Signs are counted likewise. A percentage is null where the mean size is within the margin. Agreement between methods doesn't show that they're right.", "quantities": [{"quantity": "the level above the valence band, in eV", "methods_and_checks": ["DFT, in supercells of 120 to 224 sites, with the screened hybrid HSE06, r²SCAN with 1/ε∞ of exact exchange (DD-r²SCAN), the middle-range hybrid HISS and plain r²SCAN. Each has its own band edges and its own curves, along the line between the two charges' minima. A small v is a vacancy. HSE06's levels passed their lab check, missing 55 measured ones, mostly in Si, Ge and GaN, by 0.13 eV on average (10% of the gap), while HISS's and r²SCAN's failed it. HSE06's differences within a host missed by 0.14 eV, nearly their own mean size, its only three in oxides were about 0.4 eV too shallow, and no gate oxide or silicon nitride was checked."], "members": [{"member": "(+3/+2)", "note": "Its own record has further notes. In C_O–Mg_Al(+3), C has left its site. In C_O–Mg_Al(+2), C has left its site. The search for starts, in HSE06 or r²SCAN, met a state well under its own lowest C_O–Mg_Al(+3), at this charge or another, in which the host had rearranged further or another defect had formed. That state wasn't taken as a start.", "HSE06": 2.03, "DD-r²SCAN": 2.92, "HISS": 2.56, "r²SCAN": 1.13}, {"member": "(+2/+1)", "note": "Its own record has further notes. In C_O–Mg_Al(+2), C has left its site. In C_O–Mg_Al(+1), C has left its site.", "HSE06": 3.01, "DD-r²SCAN": 4.18, "HISS": 3.69, "r²SCAN": 2.23}, {"member": "(0/-1)", "note": "Its own record has further notes.", "HSE06": 3.38, "DD-r²SCAN": 4.24, "HISS": 3.9, "r²SCAN": 2.45}, {"member": "(-1/-2)", "note": "Its own record has further notes.", "HSE06": 4.68, "DD-r²SCAN": 5.84, "HISS": 5.39, "r²SCAN": 3.94}], "agreement": {"margin": 0.03, "all methods": {"on_each_member's_sign": {"agree": 4, "disagree": 0}, "on_each_pair's_order": {"agree": 6, "disagree": 0}}, "DD-r²SCAN against HSE06": {"on_each_member's_sign": {"agree": 4, "disagree": 0}, "on_each_pair's_order": {"agree": 6, "disagree": 0}, "mean_difference": 1.02, "mean_absolute_difference_as_percent_of_the_mean_size": 31.1, "mean_absolute_difference_in_changes_between_members_as_percent_of_their_mean_size": 14.4}, "HISS against HSE06": {"on_each_member's_sign": {"agree": 4, "disagree": 0}, "on_each_pair's_order": {"agree": 6, "disagree": 0}, "mean_absolute_difference_as_percent_of_the_mean_size": 18.6, "mean_absolute_difference_in_changes_between_members_as_percent_of_their_mean_size": 8.7}, "r²SCAN against HSE06": {"on_each_member's_sign": {"agree": 4, "disagree": 0}, "on_each_pair's_order": {"agree": 6, "disagree": 0}, "mean_difference": -0.837, "mean_absolute_difference_as_percent_of_the_mean_size": 25.6, "mean_absolute_difference_in_changes_between_members_as_percent_of_their_mean_size": 8.3}}}, {"quantity": "the mean of the two charges' relaxation energies, in eV", "methods_and_checks": ["DFT, in supercells of 120 to 224 sites, with the screened hybrid HSE06, r²SCAN with 1/ε∞ of exact exchange (DD-r²SCAN), the middle-range hybrid HISS and plain r²SCAN. Each has its own band edges and its own curves, along the line between the two charges' minima. A small v is a vacancy. These missed their lab check: 20 in HSE06, mostly in GaN, were too large by 0.17 eV on average (53% of their mean), as an offset and not a factor, though changes within a host were good to 28%."], "members": [{"member": "(+3/+2)", "note": "Its own record has further notes. In C_O–Mg_Al(+3), C has left its site. In C_O–Mg_Al(+2), C has left its site.", "HSE06": 1.7, "DD-r²SCAN": 1.85, "HISS": 1.85, "r²SCAN": 1.57}, {"member": "(+2/+1)", "note": "Its own record has further notes. In C_O–Mg_Al(+2), C has left its site. In C_O–Mg_Al(+1), C has left its site.", "HSE06": 1.73, "DD-r²SCAN": 1.86, "HISS": 1.86, "r²SCAN": 1.71}, {"member": "(0/-1)", "note": "Its own record has further notes.", "HSE06": 3.3, "DD-r²SCAN": 3.51, "HISS": 3.62, "r²SCAN": 3.03}, {"member": "(-1/-2)", "note": "Its own record has further notes.", "HSE06": 1.39, "DD-r²SCAN": 1.47, "HISS": 1.49}]}, {"quantity": "the classical barrier to capturing an electron, in eV, where the level is in the gap and the curves give one under 2.5", "methods_and_checks": ["DFT, in supercells of 120 to 224 sites, with the screened hybrid HSE06, r²SCAN with 1/ε∞ of exact exchange (DD-r²SCAN), the middle-range hybrid HISS and plain r²SCAN. Each has its own band edges and its own curves, along the line between the two charges' minima. A small v is a vacancy. These missed their lab check: half of 16 in HSE06 were 0.12 to 2.3 eV where the measured activation energy is under 0.09, so a high one doesn't show that the real capture is slow."], "members": [{"member": "(+3/+2)", "note": "Its own record has further notes. In C_O–Mg_Al(+3), C has left its site. In C_O–Mg_Al(+2), C has left its site. HSE06's is over 2.5."}, {"member": "(+2/+1)", "note": "Its own record has further notes. In C_O–Mg_Al(+2), C has left its site. In C_O–Mg_Al(+1), C has left its site."}, {"member": "(0/-1)", "note": "Its own record has further notes. HSE06's, DD-r²SCAN's and HISS's rest on an extended curve.", "HSE06": 0.01, "DD-r²SCAN": 0.02, "HISS": 0.0, "r²SCAN": 0.0}, {"member": "(-1/-2)", "note": "Its own record has further notes."}]}, {"quantity": "the classical barrier to capturing a hole, in eV, where the level is in the gap and the curves give one under 2.5", "methods_and_checks": ["DFT, in supercells of 120 to 224 sites, with the screened hybrid HSE06, r²SCAN with 1/ε∞ of exact exchange (DD-r²SCAN), the middle-range hybrid HISS and plain r²SCAN. Each has its own band edges and its own curves, along the line between the two charges' minima. A small v is a vacancy. These missed their lab check: half of 16 in HSE06 were 0.12 to 2.3 eV where the measured activation energy is under 0.09, so a high one doesn't show that the real capture is slow."], "members": [{"member": "(+3/+2)", "note": "Its own record has further notes. In C_O–Mg_Al(+3), C has left its site. In C_O–Mg_Al(+2), C has left its site.", "HSE06": 0.03, "HISS": 0.09, "r²SCAN": 0.02}, {"member": "(+2/+1)", "note": "Its own record has further notes. In C_O–Mg_Al(+2), C has left its site. In C_O–Mg_Al(+1), C has left its site.", "r²SCAN": 0.05}, {"member": "(0/-1)", "note": "Its own record has further notes. HSE06's is not found, as the level stops moving."}, {"member": "(-1/-2)", "note": "Its own record has further notes. HSE06's and r²SCAN's rest on an extended curve."}]}]}